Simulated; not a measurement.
{"formula": "Sc4Ir2Ag", "space_group": "R-3m", "property": "relaxed structure and formation energy", "method": {"name": "r²SCAN", "program": "dft", "known_error": "On alloys and other crystals with few anions or none in our tests, it missed measured formation enthalpies by 0.05 eV per atom and volumes by 1.5% on average. Its competing phases and elements may have used any of our builds. Put on one zero, their energies agreed within 0.13 meV per atom in nine of ten, but about one magnetic run in fifty ended in another state."}, "notes": ["A learned potential took the relaxation's first steps, and DFT finished it. No distortion of lower symmetry was looked for, except any that an order of spins or orbitals brings, so the crystal may be unstable against one.", "The values with spin–orbit coupling rest on a further run, with no atom moved. All the others leave it out.", "The hull is built from a list of measured and predicted phases of these elements, in the same method. Most of those were relaxed by a learned potential and then loosely by DFT, which in a few left the potential's cell as it was.", "In our tests the cohesive energies of 22 transition metals missed by 0.4 eV per atom on average, and a compound carries its elements' errors in proportion.", "The states at the Fermi level are averaged over about 0.1 eV.", "A label such as Sc1 counts that element's sites, in the structure's order.", "The formation energy is relative to hcp Sc (ferromagnetic in r²SCAN, unlike the real metal; the moments lower that metal by about 40 meV per Sc atom), fcc Ir and fcc Ag.", "Our list of phases has no other structure of this formula, so none was compared."], "structure": {"cell": {"a": 4.603, "c": 22.129}, "sites": [["Sc", "6c", 0, 0, 0.1302], ["Sc", "6c", 0, 0, 0.3816], ["Ir", "6c", 0, 0, 0.2518], ["Ag", "3a", 0, 0, 0]], "relaxed_in": "r²SCAN", "before_relaxation": {"source": "a calculated one from the Alexandria database", "space_group": "R-3m", "cell": {"a": 4.624, "c": 22.237}, "sites": [["Sc", "6c", 0, 0, 0.1303], ["Sc", "6c", 0, 0, 0.3822], ["Ir", "6c", 0, 0, 0.2519], ["Ag", "3a", 0, 0, 0]]}}, "values": {"formation_energy_eV_per_atom": -0.772, "energy_above_hull_meV_per_atom": 7, "cohesive_energy_eV_per_atom": 5.52, "band_gap_eV": 0.0, "states_at_fermi_level_per_eV_per_atom": 0.59, "unenhanced_sommerfeld_coefficient_mJ_per_K2_per_mol_of_atoms": 1.39, "density_g_per_cm3": 8.24, "volume_Å3_per_atom": 19.34, "magnetic_order": "none", "formation_energy_with_spin_orbit_eV_per_atom": -0.767, "band_gap_with_spin_orbit_eV": 0.0, "states_at_fermi_level_with_spin_orbit_per_eV_per_atom": 0.55, "dimensions_of_bonding": 3, "is_polar": false, "nearest_neighbours_Å": {"Sc–Ir": 2.69, "Sc–Ag": 2.86}, "neighbours": {"Sc1": "4 Ir (1 at 2.69 and 3 at 2.87 Å), 1 Ag at 2.88 Å and 6 Sc (3 at 3.11 and 3 at 3.22 Å)", "Sc2": "4 Ir (3 at 2.76 and 1 at 2.87 Å), 3 Ag at 2.86 Å and 6 Sc (3 at 3.22 and 3 at 3.41 Å)", "Ir": "8 Sc (1 at 2.69, 3 at 2.76 and 4 at 2.87 Å) and 3 Ag at 3.21 Å", "Ag": "8 Sc (6 at 2.86 and 2 at 2.88 Å) and 6 Ir at 3.21 Å"}, "lowest_mixture_of_other_formulas": [{"formula": "Sc3Ir2Ag", "space_group": "P4/mmm", "share_of_atoms": 0.571, "formation_energy_eV_per_atom": -0.861, "structure_is_by_analogy": true}, {"formula": "Sc11Ir4", "space_group": "Fm-3m", "share_of_atoms": 0.357, "formation_energy_eV_per_atom": -0.746, "structure_is_from": "the Materials Project"}, {"formula": "ScAg2", "space_group": "I4/mmm", "share_of_atoms": 0.071, "formation_energy_eV_per_atom": -0.292, "structure_is_from": "the Materials Project"}], "energy_above_that_mixture_meV_per_atom": 7}, "notes_on_the_results": {"notes": ["No lower state came from starting with parallel spins."]}, "run_times": {"relaxation_and_ground_state": ["The learned potential PET-MAD, first guess at the structure, which DFT may not use (7 atoms): 14 s on 4 vCPUs (AMD EPYC).", "r²SCAN single point, 5 runs (7 atoms): from 6 s (256 k-points, light settings) to 21 s (864 k-points) on 4 vCPUs (AMD EPYC), summing to 61 s.", "r²SCAN relaxation (7 atoms, 256 k-points, 5 steps): 16 s on 4 vCPUs (AMD EPYC).", "r²SCAN single point with band energies (7 atoms, 392 k-points, bands at 168 k-points): 24 s on 4 vCPUs (AMD EPYC).", "r²SCAN single point with density of states (7 atoms, 196 k-points, 1,568-point k-mesh for the density of states): 17 s on 4 vCPUs (AMD EPYC).", "r²SCAN+SOC single point with density of states (7 atoms, 196 k-points, 1,568-point k-mesh for the density of states): 15 s on 16 vCPUs (AMD EPYC).", "Together these used 13 vCPU-minutes."]}}